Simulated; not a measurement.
{"material": "amorphous SiO₂/largely crystalline HfO₂ with an oxide layer of 75% Dy and 25% Y", "family": "dipole layers between amorphous silica and largely crystalline hafnia", "design": {"dopant": "Y", "codopant": "Dy", "share": 75}, "added_cations_1e14_per_cm2": {"Dy": 5.44, "Y": 1.81}, "method": "Learned potentials made this structure. NEP89 quenched the two films, and PET-MAD relaxed them, and then, with every mass set to 25 u, melted the middle of the stack at 5000 K, held it at 3200 K for 4.5 ps, cooled it to 1400 K in 9 ps and then to 100 K, and relaxed it. r²SCAN in our DFT code at 500 eV (PAW, Γ point, dipole correction) then relaxed it for up to 12 steps, towards 0.12 eV/Å. Atoms tagged 0 stayed where the potentials put them, and those tagged 2 moved as one body. The undoped stacks' and crystalline oxides' values were calculated beforehand in our DFT code, with the same PAW files. A threshold shift is the vacuum step of a blank, which is the same stack with a layer of HfO₂, less this stack's. The learned potential is poor for open 4f shells, so it melted Y in place of Dy, and only the DFT relaxation tells the two apart. There Dy is trivalent, with its 4f electrons held in the core, so their levels are left out of the gap.", "check_against_measurements": "This method missed its check: for six elements, differences between mean shifts were 0.32 V off, where 0.25 was allowed and predicting no change gives 0.44. That supports a large change's direction, and not its size. The other quantities are unchecked. Measured with Dy alone, in other stacks: about −0.25 V from a 1 nm cap, of which an unknown share reached the interface (Van Elshocht et al., Journal of Vacuum Science and Technology B 27, 209, 2009). Measured with Y alone, in other stacks: −0.14 V for 0.1 nm of its oxide, and −0.22 V for 0.7 nm (Zheng et al., IEEE Transactions on Electron Devices, 2022).", "limits": "There is no silicon channel, gate metal or fixed charge, and the layer was put at the interface by hand. The potentials have no explicit long-range electrostatics. PET-MAD's energies favour large dipoles more than r²SCAN's do, so it probably exaggerates differences between layers. The slab's free faces can set its gap. The melt's height is fixed by an assumed volume for each oxide, which the added thickness mostly repeats.", "note": "This is one small glass. Its step scatters from glass to glass by 0.6 to 1.2 V, depending on the layer, so only the mean of many is a prediction. A state's shares are as our DFT code divides it among the atoms, and another division would give other shares.", "caution": "Some of these results are doubtful; see the notes after them.", "zero_of_the_shifts": "The blank only adds HfO₂ to HfO₂, which should shift nothing, yet its vacuum step lies 0.26 ± 0.05 V from that of the stack with no layer, for an unknown cause. So the zero of these shifts is unsure by about that much, and those from the blank were mostly more negative than the measured ones.", "threshold_shift_of_all_cells_V": {"mean": -0.321, "standard_error": 0.068, "cells": 128, "mean_from_the_stack_with_no_layer": -0.056}, "r2SCAN": {"vacuum_step_hafnia_less_silica_eV": -1.707, "slab_gap_eV": 3.702, "highest_filled_state_shares": {"O": 0.95, "Si": 0.01, "Hf": 0.01, "Dy": 0.02, "Y": 0.0}, "lowest_empty_state_shares": {"O": 0.39, "Si": 0.0, "Hf": 0.6, "Dy": 0.0, "Y": 0.0}, "threshold_shift_V": 0.368, "largest_force_left_eV_per_angstrom": 0.113, "dopants": {"Dy": {"effective_coordination_number": 5.58, "oxygen_bond_angstrom": 2.277, "share_of_its_oxygens_on_Si": 0.36, "share_of_its_oxygens_on_Hf": 0.68}, "Y": {"effective_coordination_number": 4.35, "oxygen_bond_angstrom": 2.201, "share_of_its_oxygens_on_Si": 0.33, "share_of_its_oxygens_on_Hf": 0.56}}, "Si_O_Si_bridges": 41, "oxygens_on_one_Si": 14, "O_O_bonds": 0}, "structure_from_the_learned_potentials": {"cell_angstrom": [10.5, 10.5, 30.0], "elements": "O Si O O O O Si O O O Si O O O Si O O Si O Si O Si O O O Si O Si Si O Si Si O O O O Si O O O O O Si O O O O O Si Si Si Si O O O O O O O O Si O O Si Si Si O O Si O Si O Hf O O O Hf Hf Hf O O O Hf Hf O O O Hf Hf O O Hf O O O O Hf O O Hf Hf Hf O O O O O O Hf O Hf O O O O O Hf O Hf Hf O Hf O Hf O O O O O O Hf O Hf O O O O O Hf Hf O O O O O Dy Y O Dy Dy Dy Dy O O Y O O O O O O O Dy O", "tags": "10101111011001011011101010001011110111000010000100101010010000010110110022222221112212211212111112211222112221112121212121212121221122121211121111111111111111111111", "positions_angstrom": [[7.039, 1.298, 11.768], [9.276, 6.598, 9.153], [1.246, 10.209, 10.542], [2.996, 5.014, 5.436], [10.43, 0.262, 12.871], [8.544, 7.836, 13.519], [3.172, 4.25, 12.506], [6.069, 6.491, 17.294], [1.563, 6.036, 7.167], [8.668, 6.089, 10.57], [0.169, 0.653, 11.367], [9.256, 2.443, 7.721], [2.486, 1.594, 9.16], [7.623, 1.105, 14.442], [8.118, 1.306, 7.61], [9.303, 0.746, 10.51], [4.652, 4.88, 12.55], [5.619, 5.34, 8.707], [3.437, 0.619, 11.607], [2.727, 0.304, 10.182], [8.297, 4.548, 12.82], [3.418, 9.474, 7.69], [3.203, 2.772, 13.078], [8.483, 7.932, 8.635], [3.65, 7.009, 11.361], [4.455, 5.193, 6.139], [5.246, 6.572, 5.777], [1.819, 4.564, 6.503], [6.661, 0.62, 13.225], [4.248, 5.209, 7.797], [3.582, 1.207, 13.129], [1.033, 3.56, 10.581], [3.824, 4.211, 18.726], [0.047, 4.677, 11.293], [0.328, 7.123, 9.099], [6.225, 7.04, 12.257], [6.122, 7.818, 16.358], [2.495, 4.212, 10.956], [0.644, 3.569, 9.008], [4.739, 2.2, 7.853], [10.146, 8.079, 6.725], [4.772, 8.794, 7.114], [6.962, 7.949, 13.387], [6.522, 4.073, 8.188], [7.016, 1.912, 6.576], [3.622, 9.763, 9.293], [6.17, 6.789, 8.235], [6.581, 9.505, 13.102], [5.922, 2.996, 7.097], [5.887, 7.631, 6.861], [7.971, 1.675, 10.496], [8.675, 8.676, 7.209], [9.125, 2.393, 16.554], [8.685, 10.321, 7.258], [0.843, 2.157, 11.311], [0.257, 4.085, 6.4], [2.465, 3.141, 7.025], [2.17, 5.232, 13.298], [2.119, 8.528, 7.543], [7.323, 1.287, 9.024], [10.026, 3.853, 7.854], [3.101, 0.407, 6.957], [5.366, 3.873, 5.837], [5.006, 6.193, 11.621], [0.922, 7.451, 7.606], [8.861, 4.628, 11.357], [8.408, 3.271, 10.527], [9.201, 5.213, 8.254], [3.951, 4.087, 17.021], [5.524, 5.401, 10.28], [3.167, 1.871, 7.705], [7.318, 8.254, 6.371], [9.712, 2.432, 23.034], [8.357, 9.435, 24.495], [3.107, 5.931, 24.505], [8.357, 5.931, 24.496], [9.725, 5.93, 23.028], [7.056, 4.179, 24.134], [9.725, 9.433, 23.026], [9.248, 5.9, 20.818], [0.199, 3.234, 14.568], [9.618, 9.446, 20.965], [1.81, 7.681, 24.135], [7.062, 7.682, 24.126], [1.739, 9.598, 20.009], [8.299, 0.695, 22.544], [5.907, 2.434, 24.563], [10.476, 2.58, 17.975], [0.105, 5.839, 19.012], [3.049, 4.174, 22.554], [7.108, 2.105, 20.248], [1.802, 0.683, 24.142], [4.078, 7.656, 18.851], [1.169, 1.305, 16.998], [4.106, 5.908, 20.848], [4.01, 0.887, 18.757], [2.943, 7.607, 16.958], [0.655, 2.432, 24.564], [5.578, 4.179, 22.75], [5.542, 2.451, 18.975], [2.772, 4.076, 20.473], [4.473, 5.932, 23.032], [0.329, 4.179, 22.752], [5.917, 5.937, 24.554], [9.295, 4.155, 18.884], [9.527, 2.441, 20.962], [3.061, 7.684, 22.55], [5.577, 0.686, 22.75], [4.46, 2.433, 23.041], [0.878, 4.474, 17.657], [2.856, 0.721, 20.415], [6.597, 7.174, 19.988], [5.918, 9.43, 24.556], [7.269, 9.646, 20.069], [5.588, 7.683, 22.738], [9.536, 0.705, 18.637], [7.056, 0.684, 24.133], [4.156, 9.439, 20.854], [4.472, 9.433, 23.034], [10.167, 7.784, 14.684], [3.098, 2.434, 24.523], [2.766, 7.782, 20.359], [8.3, 4.173, 22.546], [8.183, 3.934, 20.479], [0.666, 5.935, 24.559], [1.72, 2.408, 19.943], [3.106, 9.435, 24.506], [4.247, 2.478, 20.857], [0.329, 0.686, 22.751], [3.048, 0.695, 22.555], [8.382, 7.869, 20.399], [1.508, 5.661, 20.452], [1.804, 4.179, 24.141], [8.349, 2.434, 24.514], [5.408, 3.368, 17.094], [0.339, 7.682, 22.741], [4.68, 8.615, 16.448], [8.312, 7.684, 22.541], [8.551, 0.653, 20.407], [5.389, 5.986, 19.109], [9.524, 7.579, 18.76], [0.665, 9.429, 24.557], [6.42, 4.339, 19.567], [9.931, 9.596, 15.881], [2.631, 0.646, 14.337], [7.987, 0.407, 16.526], [8.764, 4.021, 14.839], [2.96, 3.12, 16.222], [5.551, 9.493, 18.824], [1.438, 4.907, 15.418], [1.572, 6.674, 11.667], [0.383, 1.085, 14.76], [6.386, 7.421, 14.826], [6.399, 0.939, 17.947], [3.253, 0.869, 16.504], [2.34, 9.499, 17.117], [7.1, 8.915, 17.06], [0.789, 7.837, 13.133], [3.55, 5.589, 16.544], [9.798, 5.842, 15.252], [1.44, 7.199, 15.765], [1.598, 7.34, 18.579], [0.405, 9.405, 18.058], [5.122, 1.062, 13.611]]}, "structure_after_r2SCAN": {"cell_angstrom": [10.5, 10.5, 30.0], "elements": "O Si O O O O Si O O O Si O O O Si O O Si O Si O Si O O O Si O Si Si O Si Si O O O O Si O O O O O Si O O O O O Si Si Si Si O O O O O O O O Si O O Si Si Si O O Si O Si O Hf O O O Hf Hf Hf O O O Hf Hf O O O Hf Hf O O Hf O O O O Hf O O Hf Hf Hf O O O O O O Hf O Hf O O O O O Hf O Hf Hf O Hf O Hf O O O O O O Hf O Hf O O O O O Hf Hf O O O O O Dy Y O Dy Dy Dy Dy O O Y O O O O O O O Dy O", "tags": "10101111011001011011101010001011110111000010000100101010010000010110110022222221112212211212111112211222112221112121212121212121221122121211121111111111111111111111", "positions_angstrom": [[6.986, 1.433, 11.705], [9.276, 6.598, 9.153], [1.249, 10.216, 10.536], [2.996, 5.014, 5.436], [10.373, 0.236, 12.83], [8.445, 7.845, 13.384], [3.182, 4.338, 12.419], [5.994, 6.518, 16.978], [1.563, 6.036, 7.167], [8.672, 6.112, 10.566], [0.159, 0.658, 11.346], [9.256, 2.443, 7.721], [2.486, 1.594, 9.16], [7.608, 1.259, 14.329], [8.118, 1.306, 7.61], [9.297, 0.78, 10.488], [4.625, 5.044, 12.538], [5.619, 5.34, 8.707], [3.485, 0.664, 11.541], [2.726, 0.308, 10.163], [8.222, 4.564, 12.746], [3.418, 9.474, 7.69], [3.27, 2.862, 12.985], [8.483, 7.932, 8.635], [3.576, 7.039, 11.182], [4.455, 5.193, 6.139], [5.246, 6.572, 5.777], [1.819, 4.564, 6.503], [6.634, 0.741, 13.146], [4.248, 5.209, 7.797], [3.577, 1.287, 13.034], [1.037, 3.557, 10.574], [3.766, 4.156, 18.412], [0.037, 4.671, 11.274], [0.328, 7.123, 9.099], [6.16, 7.233, 11.986], [6.055, 7.867, 16.081], [2.503, 4.23, 10.877], [0.644, 3.569, 9.008], [4.739, 2.2, 7.853], [10.146, 8.079, 6.725], [4.772, 8.794, 7.114], [6.889, 8.052, 13.175], [6.522, 4.073, 8.188], [7.016, 1.912, 6.576], [3.622, 9.763, 9.293], [6.17, 6.789, 8.235], [6.605, 9.637, 12.976], [5.922, 2.996, 7.097], [5.887, 7.631, 6.861], [7.976, 1.722, 10.461], [8.675, 8.676, 7.209], [9.236, 2.328, 16.329], [8.685, 10.321, 7.258], [0.858, 2.156, 11.316], [0.257, 4.085, 6.4], [2.465, 3.141, 7.025], [2.123, 5.289, 13.169], [2.119, 8.528, 7.543], [7.323, 1.287, 9.024], [10.026, 3.853, 7.854], [3.101, 0.407, 6.957], [5.366, 3.873, 5.837], [4.948, 6.285, 11.51], [0.922, 7.451, 7.606], [8.853, 4.638, 11.316], [8.432, 3.304, 10.452], [9.201, 5.213, 8.254], [3.883, 4.057, 16.703], [5.493, 5.366, 10.269], [3.167, 1.871, 7.705], [7.318, 8.254, 6.371], [9.631, 2.407, 22.679], [8.276, 9.411, 24.139], [3.026, 5.907, 24.149], [8.276, 5.907, 24.14], [9.644, 5.906, 22.672], [6.975, 4.155, 23.778], [9.644, 9.408, 22.67], [9.186, 5.882, 20.477], [0.135, 3.27, 14.313], [9.527, 9.426, 20.614], [1.729, 7.657, 23.779], [6.981, 7.658, 23.77], [1.665, 9.571, 19.72], [8.218, 0.671, 22.189], [5.826, 2.409, 24.207], [10.505, 2.529, 17.866], [0.023, 5.831, 18.701], [2.968, 4.15, 22.198], [7.011, 2.109, 19.966], [1.722, 0.659, 23.786], [3.998, 7.628, 18.55], [1.183, 1.277, 16.877], [4.024, 5.867, 20.504], [3.962, 0.845, 18.464], [2.881, 7.61, 16.674], [0.574, 2.407, 24.208], [5.497, 4.155, 22.394], [5.462, 2.447, 18.681], [2.671, 4.072, 20.125], [4.392, 5.908, 22.676], [0.248, 4.155, 22.396], [5.836, 5.912, 24.199], [9.201, 4.165, 18.524], [9.458, 2.419, 20.573], [2.98, 7.66, 22.194], [5.496, 0.661, 22.394], [4.38, 2.409, 22.685], [0.91, 4.413, 17.498], [2.779, 0.684, 20.091], [6.514, 7.12, 19.674], [5.837, 9.406, 24.2], [7.168, 9.6, 19.752], [5.507, 7.659, 22.382], [9.44, 0.647, 18.342], [6.975, 0.66, 23.778], [4.087, 9.423, 20.518], [4.391, 9.409, 22.678], [10.077, 7.775, 14.523], [3.018, 2.41, 24.167], [2.678, 7.742, 20.036], [8.219, 4.148, 22.19], [8.106, 3.93, 20.124], [0.585, 5.911, 24.203], [1.621, 2.372, 19.623], [3.025, 9.41, 24.15], [4.146, 2.463, 20.524], [0.248, 0.662, 22.395], [2.967, 0.671, 22.2], [8.294, 7.847, 20.044], [1.421, 5.666, 20.162], [1.723, 4.154, 23.785], [8.268, 2.409, 24.158], [5.34, 3.336, 16.779], [0.258, 7.658, 22.386], [4.638, 8.704, 16.261], [8.231, 7.66, 22.185], [8.417, 0.622, 20.075], [5.308, 5.961, 18.765], [9.442, 7.562, 18.418], [0.584, 9.405, 24.202], [6.355, 4.324, 19.216], [9.883, 9.594, 15.694], [2.559, 0.695, 14.153], [8.001, 0.41, 16.334], [8.683, 3.963, 14.727], [2.879, 3.088, 15.931], [5.446, 9.482, 18.505], [1.334, 4.894, 15.218], [1.503, 6.688, 11.504], [0.341, 1.162, 14.671], [6.18, 7.497, 14.534], [6.347, 0.927, 17.68], [3.26, 0.829, 16.258], [2.27, 9.485, 16.817], [7.083, 8.911, 16.768], [0.666, 7.822, 12.956], [3.492, 5.577, 16.28], [9.708, 5.822, 15.142], [1.354, 7.182, 15.541], [1.527, 7.329, 18.282], [0.338, 9.383, 17.786], [5.092, 1.115, 13.596]]}, "notes_on_the_results": {"known_limit": "Where our DFT code holds a lanthanide's 4f shell in the core, it uses pslibrary's PAW files with an added f projector. That projector was set by agreement with VASP, so a repeat in VASP isn't wholly independent. "}, "run_times": ["melt and quench of 2 cells with the learned potential PET-MAD, 64 runs (164 atoms): 2,912 to 4,964 s each on 4 vCPUs (AMD EPYC, Intel Xeon).", "r²SCAN relaxation in our DFT code, 128 runs (164 atoms): 131 to 1,145 s each on 16 vCPUs (AMD EPYC, Intel Xeon).", "HSE06 single point in our DFT code, 4 runs (164 atoms): 548 to 1,209 s each on 16 vCPUs (AMD EPYC, Intel Xeon)."]}